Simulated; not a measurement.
{"series": "Exchange of I in MoI3 with a co-reactant, in the gas", "what_changes": "the co-reactant", "about": "These values are gathered from the members' own records, and the series may have further members that aren't given here. A pair of members is compared in the methods that have both. The methods disagree on it if two put it in opposite orders, each by more than any stated margin, and it's otherwise too close to tell if one is within that margin. Signs are counted likewise. A percentage is null where the mean size is within the margin. Agreement between methods doesn't show that they're right.", "quantities": [{"quantity": "the reaction's enthalpy at 298 K, in kJ/mol", "methods_and_checks": ["Single points, in Gaussian bases, on PBE0-D3(BJ) structures, with shared vibrational and spin–orbit terms. CCSD(T) is in a triple-zeta basis, with MP2's correction to quadruple zeta. A member may never have been made. The check that follows covers only the members that are marked as within it. On 30 measured exchange enthalpies (nearly all the mean, per ligand, of replacing all of a centre's halides, methyls or hydrides with HF or water), ωB97M-V is off by a mean of 5 kJ/mol (11%), and passes the marks that were set beforehand."], "members": [{"member": "H2, which leaves H on the centre and gives H–I", "ωB97M-V": 143.8, "PBE0-D3(BJ)": 153.2, "r²SCAN-D4": 155.8, "ωB97M(2)": 163.6, "CCSD(T)": 157.9}, {"member": "SiH4, which leaves H on the centre and gives SiH3–I", "ωB97M-V": 82.9, "PBE0-D3(BJ)": 88.5, "r²SCAN-D4": 89.6, "ωB97M(2)": 101.5, "CCSD(T)": 96.5}, {"member": "NH3, which leaves NH2 on the centre and gives H–I", "ωB97M-V": 43.4, "PBE0-D3(BJ)": 53.3, "r²SCAN-D4": 52.9, "ωB97M(2)": 54.8, "CCSD(T)": 52.1}], "agreement": {"margin": 4.0, "all methods": {"on_each_member's_sign": {"agree": 3, "disagree": 0}, "on_each_pair's_order": {"agree": 3, "disagree": 0}}, "PBE0-D3(BJ) against ωB97M-V": {"on_each_member's_sign": {"agree": 3, "disagree": 0}, "on_each_pair's_order": {"agree": 3, "disagree": 0}, "mean_difference": 8.3, "mean_absolute_difference_as_percent_of_the_mean_size": 9.2, "mean_absolute_difference_in_changes_between_members_as_percent_of_their_mean_size": 4.3}, "r²SCAN-D4 against ωB97M-V": {"on_each_member's_sign": {"agree": 3, "disagree": 0}, "on_each_pair's_order": {"agree": 3, "disagree": 0}, "mean_difference": 9.4, "mean_absolute_difference_as_percent_of_the_mean_size": 10.4, "mean_absolute_difference_in_changes_between_members_as_percent_of_their_mean_size": 5.3}, "ωB97M(2) against ωB97M-V": {"on_each_member's_sign": {"agree": 3, "disagree": 0}, "on_each_pair's_order": {"agree": 3, "disagree": 0}, "mean_difference": 16.6, "mean_absolute_difference_as_percent_of_the_mean_size": 18.4, "mean_absolute_difference_in_changes_between_members_as_percent_of_their_mean_size": 8.4}, "CCSD(T) against ωB97M-V": {"on_each_member's_sign": {"agree": 3, "disagree": 0}, "on_each_pair's_order": {"agree": 3, "disagree": 0}, "mean_difference": 12.1, "mean_absolute_difference_as_percent_of_the_mean_size": 13.5, "mean_absolute_difference_in_changes_between_members_as_percent_of_their_mean_size": 5.4}}}, {"quantity": "the saddle point's enthalpy over the separate reactants at 298 K, in kJ/mol", "methods_and_checks": ["Single points, in Gaussian bases, on PBE0-D3(BJ) structures, with shared vibrational and spin–orbit terms. CCSD(T) is in a triple-zeta basis, with MP2's correction to quadruple zeta. A member may never have been made. The check that follows covers only the members that are marked as within it. A check on 9 measured activation energies (of β-hydride elimination from alkyls of B, Al and Ga, and of the decay of SiH4, Si2H6 and GeH4) missed its marks, as only 5 gave a saddle in PBE0. With ωB97M-V added for such saddles, 9 of the same cases give one, and ωB97M-V is off by a mean of 10 kJ/mol (6.3%), and most on Si2H6, whose saddle lies under its products. Its changes between like molecules are 83% off, and too few are clear for a verdict. Any complex of the two reactants isn't calculated here. Where a Lewis acid meets a base such as NH3 or H2O, the barrier from their complex can be higher by 100 kJ/mol or more."], "members": [{"member": "SiH4, which leaves H on the centre and gives SiH3–I", "note": "In enthalpy the saddle lies below the separate products, so parting those takes more than this barrier. Oxidative addition followed by reductive elimination, a common path on a centre with d electrons to spare, wasn't searched.", "ωB97M-V": 44.7, "PBE0-D3(BJ)": 29.2, "r²SCAN-D4": 38.5, "ωB97M(2)": 46.9, "CCSD(T)": 48.2}, {"member": "NH3, which leaves NH2 on the centre and gives H–I", "ωB97M-V": 64.3, "PBE0-D3(BJ)": 62.0, "r²SCAN-D4": 61.8, "ωB97M(2)": 74.8, "CCSD(T)": 73.4}], "agreement": {"margin": 4.0, "all methods": {"on_each_member's_sign": {"agree": 2, "disagree": 0}, "on_each_pair's_order": {"agree": 1, "disagree": 0}}, "PBE0-D3(BJ) against ωB97M-V": {"on_each_member's_sign": {"agree": 2, "disagree": 0}, "on_each_pair's_order": {"agree": 1, "disagree": 0}, "mean_difference": -8.9, "mean_absolute_difference_as_percent_of_the_mean_size": 16.3, "mean_absolute_difference_in_changes_between_members_as_percent_of_their_mean_size": 67.3}, "r²SCAN-D4 against ωB97M-V": {"on_each_member's_sign": {"agree": 2, "disagree": 0}, "on_each_pair's_order": {"agree": 1, "disagree": 0}, "mean_difference": -4.35, "mean_absolute_difference_as_percent_of_the_mean_size": 8.0, "mean_absolute_difference_in_changes_between_members_as_percent_of_their_mean_size": 18.9}, "ωB97M(2) against ωB97M-V": {"on_each_member's_sign": {"agree": 2, "disagree": 0}, "on_each_pair's_order": {"agree": 1, "disagree": 0}, "mean_difference": 6.35, "mean_absolute_difference_as_percent_of_the_mean_size": 11.7, "mean_absolute_difference_in_changes_between_members_as_percent_of_their_mean_size": 42.3}, "CCSD(T) against ωB97M-V": {"on_each_member's_sign": {"agree": 2, "disagree": 0}, "on_each_pair's_order": {"agree": 1, "disagree": 0}, "mean_difference": 6.3, "mean_absolute_difference_as_percent_of_the_mean_size": 11.6, "mean_absolute_difference_in_changes_between_members_as_percent_of_their_mean_size": 28.6}}}]}